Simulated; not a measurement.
{"material": "amorphous Ga₀.₉Lu₀.₁O₁.₀₉N₀.₂₇ on GaN", "family": "amorphous insulators on GaN and silicon carbide", "design": {"channel": "GaN", "host": "Ga", "guest": "Lu", "share": 0.1, "nitrogen": 0.2}, "what": "one cell of amorphous Ga₀.₉Lu₀.₁O₁.₀₉N₀.₂₇", "formula": "Ga47Lu5N14O57", "method": "Quenched from the melt with the learned potential PET-MAD, which also gave the vibrations, and relaxed with its cell in r²SCAN (our DFT code). The gap with vibrations is from one snapshot, so its difference from the gap at rest is noisy. A gap is at Γ. It passes over one filled level for every 20 anions, and up to as many empty ones that are spread over fewer than ten atoms. The optical permittivity is from r²SCAN in VASP.", "check_against_measurements": {"summary": "Barriers for holes were compared with 18 photoemission values from three groups, mostly of simple oxides on GaN. A change of insulator within one group's values was 0.63 eV off, against 1.03 eV for predicting no change, but among the metal oxides alone it was hardly better than predicting no change. Barriers for electrons failed the same check (1.6 eV off, no better than no change), and oxynitrides, the interface's own dipole and the other properties are unchecked.", "properties": {"barrier for holes": {"bar": "missed, with an error in a change of 0.63 eV, where 0.5 was allowed and predicting no change gives 1.03", "least_change_taken_as_resolved": "0.65 eV"}}, "failed": {"barrier for electrons": "an error in a change of 1.63 eV, against a bar of 0.50 and 1.60 for predicting no change"}}, "known_limit": "Against 12 measured cases on GaN and SiC, ten of this method's conduction edges were within about 0.8 eV, as often high as low. MgO's was about 3 eV too low, and that of an oxide of Al and Ti 1.5 eV too high. So a change in the barrier for electrons between insulators was no better than predicting none.", "caveats": ["By our own rule, a cell is partly crystallised if its cations' strongest Bragg peak is over half a perfect crystal's. Glassy ones have 0.15 to 0.4 of it, and some lie between.", "The hybrid's gaps of these glasses can miss those of real films by about 2 eV either way. Silica's is 9.9 eV against a measured 8.9 (Afanas'ev and Stesmans, 2000), and MgO's barriers on GaN are 2.3 eV for holes and 0.1 for electrons, against a measured 1.2 and 2.8 (Supardan and colleagues, 2019)."], "quench_ps": 14.7, "partly_crystallised": false, "density_g_cm3": 5.782, "optical_permittivity_zz": 3.962, "gap_ev": {"r2scan": 2.305, "hse06": 3.319, "dielectric_dependent_pbe0": 4.066, "dielectric_dependent_pbe0_with_vibrations": 3.803}, "cations": {"Ga": {"anions_around": 4.383, "median_bond_angstrom": 1.909}, "Lu": {"anions_around": 6.4, "median_bond_angstrom": 2.253}}, "largest_force_left_ev_angstrom": 0.028, "structure_from_learned_potential": {"lattice_angstrom": [[11.483, 0.0, 0.0], [0.0, 11.483, 0.0], [0.0, 0.0, 11.483]], "sites_fractional": [["Lu", 0.199, 0.7048, 0.6219], ["O", 0.3475, 0.4705, 0.2731], ["Ga", 0.388, 0.5188, 0.1237], ["N", 0.9512, 0.5495, 0.9379], ["Ga", 0.2719, 0.0053, 0.9017], ["O", 0.7539, 0.4465, 0.2742], ["O", 0.4442, 0.5523, 0.8858], ["Ga", 0.1108, 0.3176, 0.8173], ["Ga", 0.6781, 0.5833, 0.6288], ["O", 0.1787, 0.4749, 0.8325], ["O", 0.3173, 0.6595, 0.092], ["O", 0.7495, 0.5746, 0.4856], ["Ga", 0.7261, 0.3224, 0.6364], ["Ga", 0.8333, 0.4732, 0.8369], ["O", 0.5601, 0.7047, 0.0856], ["Ga", 0.279, 0.7987, 0.1775], ["O", 0.5352, 0.3132, 0.9028], ["Lu", 0.3623, 0.6312, 0.3737], ["O", 0.3777, 0.772, 0.5099], ["Ga", 0.3818, 0.9127, 0.4136], ["O", 0.3358, 0.0198, 0.2861], ["O", 0.2149, 0.0159, 0.7494], ["O", 0.011, 0.0716, 0.139], ["Ga", 0.8002, 0.7953, 0.2234], ["O", 0.2956, 0.2728, 0.8635], ["O", 0.7226, 0.0856, 0.2969], ["Ga", 0.6607, 0.5807, 0.0818], ["O", 0.2094, 0.1036, 0.0128], ["N", 0.6074, 0.4434, 0.6801], ["N", 0.519, 0.0075, 0.424], ["O", 0.974, 0.4017, 0.7775], ["Ga", 0.0082, 0.268, 0.5667], ["Ga", 0.8243, 0.3116, 0.1912], ["O", 0.6087, 0.7127, 0.6879], ["O", 0.7713, 0.0644, 0.9577], ["O", 0.8031, 0.9562, 0.472], ["Ga", 0.0017, 0.4251, 0.0333], ["Ga", 0.1092, 0.5024, 0.4646], ["O", 0.8258, 0.5755, 0.7019], ["N", 0.4179, 0.1799, 0.6589], ["Ga", 0.3457, 0.0334, 0.6503], ["O", 0.2303, 0.8527, 0.919], ["Ga", 0.0572, 0.7401, 0.3723], ["Lu", 0.3908, 0.7357, 0.9321], ["N", 0.6972, 0.2401, 0.0978], ["O", 0.3414, 0.7245, 0.742], ["Ga", 0.4601, 0.7713, 0.6492], ["O", 0.0825, 0.7093, 0.7709], ["Ga", 0.4374, 0.2073, 0.8222], ["O", 0.4242, 0.1918, 0.0849], ["Ga", 0.546, 0.3031, 0.073], ["O", 0.4141, 0.7982, 0.2846], ["Ga", 0.486, 0.082, 0.2712], ["Ga", 0.891, 0.6831, 0.006], ["O", 0.3625, 0.4241, 0.6884], ["O", 0.168, 0.9152, 0.1697], ["O", 0.7602, 0.3225, 0.8158], ["N", 0.5681, 0.9969, 0.1492], ["O", 0.1173, 0.3156, 0.9979], ["Ga", 0.8987, 0.5352, 0.5536], ["Ga", 0.5741, 0.4619, 0.8424], ["O", 0.09, 0.822, 0.5114], ["O", 0.9168, 0.2287, 0.2981], ["O", 0.2677, 0.9876, 0.5186], ["O", 0.391, 0.8799, 0.0697], ["Ga", 0.457, 0.0307, 0.0391], ["Ga", 0.2914, 0.2892, 0.6263], ["O", 0.9067, 0.2771, 0.0295], ["N", 0.9771, 0.4243, 0.1923], ["N", 0.9792, 0.5917, 0.4004], ["Ga", 0.0115, 0.9059, 0.135], ["Ga", 0.8932, 0.544, 0.264], ["O", 0.5165, 0.5443, 0.453], ["Ga", 0.5347, 0.8331, 0.1768], ["Ga", 0.7753, 0.229, 0.9451], ["Ga", 0.0399, 0.1657, 0.0122], ["N", 0.4463, 0.0492, 0.8777], ["O", 0.3304, 0.4086, 0.0299], ["O", 0.4833, 0.2364, 0.3096], ["O", 0.0532, 0.5527, 0.6143], ["Lu", 0.9028, 0.0462, 0.3174], ["O", 0.0088, 0.7943, 0.0202], ["O", 0.9865, 0.9469, 0.8217], ["Ga", 0.7154, 0.0663, 0.1287], ["Ga", 0.27, 0.2594, 0.0528], ["O", 0.8304, 0.9376, 0.1479], ["Ga", 0.8081, 0.043, 0.6073], ["Ga", 0.4756, 0.4364, 0.571], ["O", 0.63, 0.3414, 0.4842], ["N", 0.1394, 0.2495, 0.665], ["O", 0.4757, 0.932, 0.6637], ["Ga", 0.0656, 0.0849, 0.7328], ["O", 0.9558, 0.8324, 0.2818], ["N", 0.9765, 0.0859, 0.5897], ["O", 0.6623, 0.8183, 0.2986], ["O", 0.5478, 0.4634, 0.1198], ["N", 0.2108, 0.2413, 0.2272], ["O", 0.0858, 0.0494, 0.3623], ["O", 0.3693, 0.3262, 0.4821], ["O", 0.8727, 0.3636, 0.5647], ["Ga", 0.1024, 0.9836, 0.5046], ["Ga", 0.0461, 0.5524, 0.789], ["Ga", 0.1902, 0.0682, 0.2359], ["Ga", 0.6672, 0.7128, 0.8511], ["N", 0.6922, 0.5572, 0.914], ["O", 0.7011, 0.1644, 0.6055], ["O", 0.5559, 0.825, 0.8786], ["O", 0.0881, 0.3454, 0.4368], ["N", 0.8106, 0.6478, 0.1503], ["O", 0.2472, 0.5689, 0.4994], ["O", 0.0185, 0.1734, 0.8547], ["Ga", 0.3394, 0.3133, 0.3175], ["Ga", 0.329, 0.4408, 0.861], ["O", 0.7288, 0.9681, 0.7415], ["Lu", 0.5332, 0.1862, 0.4986], ["Ga", 0.0618, 0.3071, 0.2774], ["Ga", 0.8312, 0.943, 0.868], ["Ga", 0.6568, 0.4717, 0.3984], ["Ga", 0.6668, 0.9561, 0.3876], ["Ga", 0.5676, 0.9612, 0.7929], ["Ga", 0.0804, 0.8254, 0.8756], ["O", 0.8026, 0.7855, 0.9052], ["O", 0.1997, 0.7166, 0.3027]]}, "structure_after_r2scan": {"lattice_angstrom": [[11.428, 0.096, 0.091], [0.096, 11.38, 0.147], [0.091, 0.147, 11.618]], "sites_fractional": [["Lu", 0.2001, 0.7035, 0.6195], ["O", 0.3482, 0.4692, 0.2722], ["Ga", 0.3865, 0.5168, 0.1224], ["N", 0.9516, 0.5521, 0.9349], ["Ga", 0.273, 0.0068, 0.9044], ["O", 0.7536, 0.4465, 0.2759], ["O", 0.4433, 0.5526, 0.8819], ["Ga", 0.1133, 0.3189, 0.8159], ["Ga", 0.6781, 0.5853, 0.6287], ["O", 0.1799, 0.4775, 0.8254], ["O", 0.3158, 0.6599, 0.092], ["O", 0.7489, 0.575, 0.4863], ["Ga", 0.7274, 0.3223, 0.6426], ["Ga", 0.8343, 0.4752, 0.8372], ["O", 0.5598, 0.7024, 0.0912], ["Ga", 0.2788, 0.7992, 0.1778], ["O", 0.5358, 0.3099, 0.9023], ["Lu", 0.3624, 0.6284, 0.3725], ["O", 0.3772, 0.7693, 0.512], ["Ga", 0.3828, 0.9114, 0.4168], ["O", 0.3367, 0.019, 0.2912], ["O", 0.2159, 0.0181, 0.7543], ["O", 0.002, 0.0731, 0.1379], ["Ga", 0.8, 0.7931, 0.2191], ["O", 0.2959, 0.2757, 0.8617], ["O", 0.7242, 0.0758, 0.2928], ["Ga", 0.6623, 0.5792, 0.0805], ["O", 0.2092, 0.1048, 0.0142], ["N", 0.6092, 0.4447, 0.6822], ["N", 0.521, 0.0034, 0.4244], ["O", 0.9753, 0.4046, 0.7775], ["Ga", 0.0094, 0.2671, 0.5671], ["Ga", 0.8235, 0.3112, 0.1897], ["O", 0.6092, 0.7156, 0.6872], ["O", 0.768, 0.0666, 0.9542], ["O", 0.8048, 0.9567, 0.4763], ["Ga", 0.0024, 0.4282, 0.0326], ["Ga", 0.1089, 0.5029, 0.4641], ["O", 0.8248, 0.5787, 0.7007], ["N", 0.4192, 0.1794, 0.6594], ["Ga", 0.3441, 0.0342, 0.652], ["O", 0.2295, 0.8532, 0.922], ["Ga", 0.0548, 0.7417, 0.3713], ["Lu", 0.3893, 0.7367, 0.9316], ["N", 0.6979, 0.2373, 0.0992], ["O", 0.338, 0.7279, 0.7433], ["Ga", 0.4584, 0.7718, 0.6503], ["O", 0.0822, 0.7139, 0.7684], ["Ga", 0.4377, 0.2073, 0.8202], ["O", 0.4232, 0.1904, 0.0858], ["Ga", 0.5456, 0.3001, 0.0716], ["O", 0.4132, 0.797, 0.2856], ["Ga", 0.489, 0.0786, 0.272], ["Ga", 0.8931, 0.6851, 0.0051], ["O", 0.3648, 0.4246, 0.684], ["O", 0.1652, 0.9179, 0.1733], ["O", 0.7625, 0.323, 0.816], ["N", 0.5677, 0.9945, 0.1497], ["O", 0.1176, 0.3172, 0.9968], ["Ga", 0.8984, 0.5377, 0.5535], ["Ga", 0.5759, 0.4608, 0.8429], ["O", 0.0901, 0.8214, 0.5075], ["O", 0.9153, 0.2289, 0.2986], ["O", 0.2666, 0.9881, 0.5237], ["O", 0.3896, 0.8807, 0.0698], ["Ga", 0.4574, 0.0302, 0.0403], ["Ga", 0.292, 0.292, 0.6245], ["O", 0.905, 0.2833, 0.0291], ["N", 0.9781, 0.4251, 0.1903], ["N", 0.9775, 0.5916, 0.3982], ["Ga", 0.0095, 0.9074, 0.1313], ["Ga", 0.8943, 0.5435, 0.2635], ["O", 0.5167, 0.5469, 0.4525], ["Ga", 0.5356, 0.8304, 0.1797], ["Ga", 0.7763, 0.2309, 0.9471], ["Ga", 0.0404, 0.168, 0.0129], ["N", 0.4457, 0.0486, 0.8803], ["O", 0.3282, 0.4101, 0.0286], ["O", 0.4848, 0.2334, 0.3093], ["O", 0.0517, 0.5569, 0.6117], ["Lu", 0.9045, 0.0446, 0.3187], ["O", 0.0118, 0.7942, 0.0201], ["O", 0.9858, 0.9491, 0.8224], ["Ga", 0.7166, 0.0613, 0.1265], ["Ga", 0.2684, 0.2605, 0.0559], ["O", 0.8283, 0.9295, 0.1326], ["Ga", 0.8099, 0.042, 0.6088], ["Ga", 0.4815, 0.4341, 0.5704], ["O", 0.6219, 0.3444, 0.4886], ["N", 0.1395, 0.251, 0.6652], ["O", 0.4754, 0.9322, 0.6663], ["Ga", 0.0657, 0.0874, 0.7357], ["O", 0.9524, 0.8353, 0.2804], ["N", 0.9785, 0.0861, 0.5939], ["O", 0.6649, 0.8137, 0.3014], ["O", 0.5475, 0.4602, 0.1143], ["N", 0.2107, 0.2415, 0.2272], ["O", 0.0862, 0.0527, 0.3656], ["O", 0.3672, 0.3227, 0.4795], ["O", 0.8727, 0.3646, 0.5672], ["Ga", 0.1016, 0.985, 0.5076], ["Ga", 0.0446, 0.5559, 0.7862], ["Ga", 0.1919, 0.0679, 0.2401], ["Ga", 0.6705, 0.7118, 0.8476], ["N", 0.6922, 0.5553, 0.9137], ["O", 0.7027, 0.1661, 0.6059], ["O", 0.5557, 0.8217, 0.8787], ["O", 0.0865, 0.3453, 0.4355], ["N", 0.812, 0.6461, 0.1475], ["O", 0.2463, 0.567, 0.4983], ["O", 0.0204, 0.1752, 0.8574], ["Ga", 0.339, 0.3105, 0.3181], ["Ga", 0.3293, 0.4423, 0.8591], ["O", 0.7282, 0.9676, 0.7425], ["Lu", 0.5338, 0.1831, 0.4982], ["Ga", 0.0608, 0.3076, 0.2789], ["Ga", 0.8295, 0.9444, 0.8684], ["Ga", 0.6583, 0.4739, 0.4002], ["Ga", 0.67, 0.9486, 0.3909], ["Ga", 0.5656, 0.9606, 0.7935], ["Ga", 0.0823, 0.8259, 0.8747], ["O", 0.8027, 0.7852, 0.9033], ["O", 0.1976, 0.7144, 0.3011]]}, "run_times": ["r²SCAN and HSE06 on the channel's crystal in our DFT code (4 atoms): 11 s on 16 vCPUs (Intel Xeon).", "melt, quench and vibrations of the glass with PET-MAD, 6 runs (123 atoms): 1,770 to 2,508 s each on 4 vCPUs (AMD EPYC).", "r²SCAN relaxation of the glass in our DFT code, 6 runs (123 atoms): 334 to 1,331 s each on 16 vCPUs (Intel Xeon).", "levels of the glass in our DFT code, once with HSE06 and twice with dielectric-dependent PBE0, 6 runs (123 atoms): 601 to 1,377 s each on 16 vCPUs (Intel Xeon).", "melt and quench of the insulator on the channel with PET-MAD, 10 runs (311 atoms): 1,170 to 2,218 s each on 16 vCPUs (AMD EPYC).", "r²SCAN relaxation of the stack in our DFT code, 10 runs (401 atoms): 516 to 1,323 s each on 16 vCPUs (Intel Xeon)."]}